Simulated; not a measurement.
{"formula": "Mg6Sn2Ge", "space_group": "Immm", "property": "band gap under pressure", "method": {"name": "r²SCAN, from cells of slightly less and more volume with the shape and atoms relaxed, at 0 K", "program": "dft", "known_error": "In our tests of r²SCAN on nine mostly stiff crystals without moments, the gap's dE/d ln V was on average 1.0 eV from the measured one and its dE/dP 7 meV per GPa, though a soft crystal's error per GPa can be many times that."}, "notes": ["The slopes leave out spin–orbit coupling, which can change them.", "The remaining notes are on the crystal's structure and ground state.", "With spin–orbit coupling a gap in r²SCAN is usually too narrow, so it needn't be nearer the real one than the gap without."], "caution": "Some of these results are doubtful; see the notes after them.", "structure": {"cell": {"a": 4.691, "b": 6.639, "c": 14.049}, "sites": [["Mg", "4g", 0, 0.2618, 0], ["Mg", "8l", 0, 0.2435, 0.3393], ["Sn", "4i", 0, 0, 0.1662], ["Ge", "2c", 0.5, 0.5, 0]], "relaxed_in": "r²SCAN", "starting_structure": "a calculated one from the Alexandria database"}, "values": {"gap_slope_with_pressure_meV_per_GPa": -10.8, "gap_slope_with_log_volume_eV": 0.53, "least_direct_gap_slope_with_log_volume_eV": -0.06, "hydrostatic_bulk_modulus_GPa": 48.9}, "ground_state": {"method": "r²SCAN", "program": "dft", "energy_above_hull_meV_per_atom": 9, "band_gap_eV": 0.32, "band_gap_with_spin_orbit_eV": 0.22, "magnetic_order": "none"}, "notes_on_the_results": {"notes": ["With 1% less and more volume (steps of 0.01 in ln V), and the shape and atoms relaxed, the pressure changes by +0.50 and −0.48 GPa, which is a bulk modulus of 48.9 GPa. Each 1% of volume changes a by 0.34%, b by 0.32% and c by 0.33%.", "The r²SCAN gap changes by −6 meV when squeezed and by +4 meV when stretched, so dE/d ln V is 0.53 eV and dE/dP is −10.8 meV per GPa.", "The least direct gap changes by 0 meV when squeezed and by −1 meV when stretched, so its dE/d ln V is −0.06 eV and its dE/dP is 1.2 meV per GPa.", "A slope of under 1 eV in the volume is within the method's error, so even its sign is unsure.", "The remaining notes are on the crystal's structure and ground state.", "In r²SCAN, a gap as narrow as this crystal's is often half the real one, or less."]}, "run_times": {"this_property": ["r²SCAN relaxation in a fixed cell, 6 runs (9 atoms, 200 k-points): from 7 s (1 step) to 11 s (3 steps) on 16 vCPUs (AMD EPYC), summing to 55 s.", "r²SCAN single point with band energies, 3 runs (9 atoms, 120 k-points, bands at 27 k-points): 9 to 10 s each on 4 vCPUs (AMD EPYC), summing to 28 s.", "Together these used 17 vCPU-minutes."]}}